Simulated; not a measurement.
{"formula": "Sc2S3", "space_group": "P-3m1", "property": "Bader charges", "method": {"name": "r²SCAN+rVV10, with Bader's analysis of the density", "program": "our DFT code", "known_error": "In our tests on over 100 crystals, our DFT code's and VASP's mean charges of an element differed by 0.01 e in the median, and by about 0.3 e at most, in perchlorates, where our DFT code's match a calculation with all the electrons."}, "notes": ["Sites are numbered by element in the order of the structure's list, and are given only where an element's atoms differ by 0.05 e or more.", "A Bader charge is not an oxidation state: in a salt it's usually smaller, and in an alloy it also counts how the atoms share the space.", "Our own script averages the atoms' charges, and gives any maximum of the density on a bond between two like atoms of a non-metal or metalloid to those atoms.", "The remaining notes are on the crystal's structure and ground state.", "The gap in r²SCAN+rVV10 is typically 20 to 30% too narrow, by our tests."], "caution": "The crystal's structure or ground state is in some doubt; see the notes after the results.", "structure": {"cell": {"a": 3.719, "c": 8.992}, "sites": [["Sc", "2d", "1/3", "2/3", 0.1885], ["S", "1a", 0, 0, 0], ["S", "2d", "1/3", "2/3", 0.6762]], "relaxed_in": "r²SCAN+rVV10", "starting_structure": "a calculated one from the Open Quantum Materials Database"}, "values": {"mean_charges_e": {"Sc": 1.85, "S": -1.23}, "charges_of_unlike_sites_e": {"S1": -1.41, "S2": -1.14}, "mean_basin_volumes_Å3": {"Sc": 10.2, "S": 29.1}}, "ground_state": {"method": "r²SCAN+rVV10", "program": "our DFT code", "energy_above_hull_meV_per_atom": 80, "magnetic_order": "none"}, "notes_on_the_results": {"notes": ["The remaining notes are on the crystal's structure and ground state.", "The crystal lies 80 meV per atom above another structure of this formula, one from the Materials Project in space group Fddd."]}, "run_times": {"this_property": ["Our DFT code, r²SCAN+rVV10 single point with Bader charges (5 atoms, 450 k-points): 8 s on 4 vCPUs (AMD EPYC)."]}}